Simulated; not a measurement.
{"formula": "RuIrS4", "space_group": "P2_1/c", "property": "magnetic ground state among collinear orders", "method": {"name": "r²SCAN", "program": "dft", "known_error": "On metals with no moment on V to Ni or in an f shell in our tests, it told rightly whether a magnet has a net moment or is an antiferromagnet in 4 of 7, gave moments to 7 of 18 that have no magnetic order, and made weak magnets' moments several times too large. Its competing phases and elements may have used any of our builds. Put on one zero, their energies agreed within 0.13 meV per atom in nine of ten, but about one magnetic run in fifty ended in another state."}, "notes": ["The moments are spins alone, and a site's is that within a sphere whose radius is about 0.4 of its atom's shortest bond.", "A label such as S2 counts that element's sites, in the structure's order.", "The values with spin–orbit coupling rest on a further run, with no atom moved and the spins started along c. All the others leave it out.", "The polarisation is averaged over about 0.1 eV."], "caution": "Some of these results are doubtful; see the notes after them.", "structure": {"cell": {"a": 5.667, "b": 5.665, "c": 5.673, "beta": 90.51}, "sites": [["Ru", "2a", 0, 0, 0], ["Ir", "2d", 0.5, 0, 0.5], ["S", "4e", 0.1177, 0.1204, 0.6203], ["S", "4e", 0.3706, 0.6266, 0.6274]], "relaxed_in": "r²SCAN", "starting_structure": "a calculated one from the Alexandria database"}, "values": {"magnetic_order": "ferromagnetic", "kind_of_order_is_decided_in_this_method": false, "net_moment_μB_per_formula_unit": 0.37, "magnetisation_T": 0.047, "site_moments_μB": {"Ru": 0.04, "Ir": 0.04, "S2": 0.1}, "spin_polarisation_at_fermi_level_percent": 26, "with_spin_orbit": {"net_spin_moment_μB_per_formula_unit": 0.31}, "without_it_on_the_same_k_points": {"net_spin_moment_μB_per_formula_unit": 0.31}, "list_of_orders": [{"order": "parallel spins", "energy_meV_per_magnetic_atom": 0}, {"order": "no moments", "energy_meV_per_magnetic_atom": 2.4}]}, "ground_state": {"method": "r²SCAN", "program": "dft", "energy_above_hull_meV_per_atom": 71}, "notes_on_the_results": {"notes": ["By their coarse meshes of k-points, the list's energies can be several meV off.", "The magnetic order is undecided, since no order with opposed spins was tried. The values are for parallel spins. DFT often gives a metal weak moments that the real one lacks, so this one's may not be real.", "This is the lowest state found from two collinear starts. The list's distances and energies, per magnetic atom, are from rougher runs with fewer k-points, on the structure relaxed from parallel spins. With the two compared states relaxed and with the full k-points, the best other state lies 2.6 meV per magnetic atom higher. The atoms that count as magnetic here are half of the S."]}}